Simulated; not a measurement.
{"material": "amorphous SiO₂/largely crystalline HfO₂ with an oxide layer of 75% Ta and 25% Pr", "family": "dipole layers between amorphous silica and largely crystalline hafnia", "design": {"dopant": "Pr", "codopant": "Ta", "share": 75}, "added_cations_1e14_per_cm2": {"Pr": 1.81, "Ta": 5.44}, "method": "Learned potentials made this structure. NEP89 quenched the two films, and PET-MAD relaxed them, and then, with every mass set to 25 u, melted the middle of the stack at 5000 K, held it at 3200 K for 4.5 ps, cooled it to 1400 K in 9 ps and then to 100 K, and relaxed it. r²SCAN in our DFT code at 500 eV (PAW, Γ point, dipole correction) then relaxed it for up to 12 steps, towards 0.12 eV/Å. Atoms tagged 0 stayed where the potentials put them, and those tagged 2 moved as one body. The undoped stacks' and crystalline oxides' values were calculated beforehand in our DFT code, with the same PAW files. A threshold shift is the vacuum step of a blank, which is the same stack with a layer of HfO₂, less this stack's. The learned potential is poor for open 4f shells, so it melted La in place of Pr, and only the DFT relaxation tells the two apart. There Pr is trivalent, with its 4f electrons held in the core, so their levels are left out of the gap.", "check_against_measurements": "This method missed its check: for six elements, differences between mean shifts were 0.32 V off, where 0.25 was allowed and predicting no change gives 0.44. That supports a large change's direction, and not its size. The other quantities are unchecked. No measured shift was compared for Pr.", "limits": "There is no silicon channel, gate metal or fixed charge, and the layer was put at the interface by hand. The potentials have no explicit long-range electrostatics. PET-MAD's energies favour large dipoles more than r²SCAN's do, so it probably exaggerates differences between layers. The slab's free faces can set its gap. The melt's height is fixed by an assumed volume for each oxide, which the added thickness mostly repeats.", "note": "This is one small glass. Its step scatters from glass to glass by 0.6 to 1.2 V, depending on the layer, so only the mean of many is a prediction. A state's shares are as our DFT code divides it among the atoms, and another division would give other shares.", "caution": "Some of these results are doubtful; see the notes after them.", "zero_of_the_shifts": "The blank only adds HfO₂ to HfO₂, which should shift nothing, yet its vacuum step lies 0.26 ± 0.05 V from that of the stack with no layer, for an unknown cause. So the zero of these shifts is unsure by about that much, and those from the blank were mostly more negative than the measured ones. This layer's mean shift is negative from the blank and positive from the stack with no layer, so the calculation doesn't show which way it moves a threshold.", "threshold_shift_of_all_cells_V": {"mean": -0.26, "standard_error": 0.074, "cells": 127, "mean_from_the_stack_with_no_layer": 0.009}, "r2SCAN": {"vacuum_step_hafnia_less_silica_eV": 0.159, "slab_gap_eV": 2.88, "highest_filled_state_shares": {"Si": 0.0, "O": 0.96, "Hf": 0.04, "Ta": 0.0, "Pr": 0.0}, "lowest_empty_state_shares": {"Si": 0.02, "O": 0.35, "Hf": 0.03, "Ta": 0.54, "Pr": 0.06}, "threshold_shift_V": -1.954, "largest_force_left_eV_per_angstrom": 0.101, "dopants": {"Pr": {"effective_coordination_number": 4.5, "oxygen_bond_angstrom": 2.377, "share_of_its_oxygens_on_Si": 0.64, "share_of_its_oxygens_on_Hf": 0.27}, "Ta": {"effective_coordination_number": 4.72, "oxygen_bond_angstrom": 1.921, "share_of_its_oxygens_on_Si": 0.31, "share_of_its_oxygens_on_Hf": 0.54}}, "Si_O_Si_bridges": 40, "oxygens_on_one_Si": 16, "O_O_bonds": 0}, "structure_from_the_learned_potentials": {"cell_angstrom": [10.5, 10.5, 30.0], "elements": "Si O O Si O O Si O O O O O O O O O O O Si Si O Si O O O O Si Si O O Si O O Si Si O Si O Si Si O O O O Si Si O O O O O O O Si Si O O O Si Si Si O O Si O O O Si O O O Si O O O O Hf O O O O Hf O O O O Hf O O O O O O Hf O Hf O O Hf O O O O Hf Hf Hf Hf Hf O Hf Hf Hf Hf O Hf Hf Hf O Hf O O O O Hf O Hf O O O O O O O O O O Hf O O Hf O Hf O O Ta Ta O O O O O O O O Ta Ta O Ta Pr O O O O Pr O Ta O O O O", "tags": "00100110100011011001000010011011101100100111100001101101110010010111010111121121111211222212122221221222112121112122112211122111221212221122211211111111111111111111111111", "positions_angstrom": [[9.808, 4.388, 6.2], [6.827, 3.411, 7.993], [7.752, 5.534, 12.081], [0.954, 9.727, 6.647], [6.502, 7.398, 5.651], [2.822, 8.357, 9.058], [2.986, 4.49, 9.384], [2.878, 5.903, 8.556], [8.413, 7.273, 10.023], [0.759, 0.532, 5.661], [5.803, 4.938, 6.203], [9.678, 7.114, 7.655], [4.633, 7.178, 10.327], [3.337, 9.423, 11.254], [9.866, 4.404, 7.814], [1.727, 5.893, 13.105], [0.274, 1.084, 12.177], [4.779, 7.23, 7.488], [6.358, 0.833, 6.635], [4.36, 0.478, 14.952], [8.28, 4.0, 5.805], [10.03, 7.358, 6.092], [0.396, 3.266, 5.707], [7.738, 0.859, 7.534], [6.272, 4.422, 10.316], [0.888, 8.255, 5.966], [6.811, 3.658, 6.397], [8.956, 6.14, 11.064], [1.286, 8.45, 13.024], [4.859, 0.7, 7.351], [10.46, 3.92, 9.267], [2.199, 3.047, 13.095], [5.731, 0.896, 14.06], [3.263, 0.778, 7.785], [5.813, 3.288, 9.244], [3.145, 4.609, 10.99], [3.914, 7.117, 8.831], [10.159, 9.804, 7.669], [2.719, 8.771, 13.759], [6.037, 6.415, 6.846], [4.265, 3.652, 8.812], [5.708, 3.171, 17.278], [5.896, 1.851, 9.926], [1.556, 3.861, 9.04], [4.509, 8.242, 11.586], [0.844, 1.93, 6.512], [7.196, 6.24, 8.005], [6.655, 10.052, 5.654], [10.175, 5.834, 5.525], [1.047, 10.335, 10.086], [9.798, 5.007, 10.298], [2.39, 1.992, 7.075], [9.932, 6.947, 12.046], [2.516, 9.714, 9.88], [7.415, 8.677, 6.048], [5.495, 6.885, 15.941], [10.314, 2.559, 10.158], [3.331, 0.59, 9.397], [9.21, 0.554, 8.181], [8.287, 7.394, 8.423], [10.459, 0.99, 10.601], [6.299, 2.237, 5.79], [8.869, 8.301, 5.404], [0.524, 7.011, 13.232], [10.222, 1.77, 7.712], [5.145, 5.183, 12.648], [5.813, 9.137, 11.756], [6.407, 4.522, 11.908], [7.6, 8.695, 7.691], [9.118, 0.427, 9.806], [2.43, 9.941, 7.315], [5.724, 2.384, 18.727], [3.701, 5.28, 17.901], [8.2, 10.432, 18.733], [5.386, 7.524, 18.951], [6.255, 9.032, 24.585], [3.714, 3.684, 16.509], [0.975, 1.774, 19.463], [2.757, 9.035, 24.587], [9.797, 9.269, 16.615], [9.838, 5.197, 20.978], [7.822, 3.831, 17.267], [2.648, 0.035, 20.717], [4.501, 6.63, 22.582], [7.697, 1.201, 16.003], [0.931, 6.563, 16.965], [4.5, 2.632, 24.159], [9.753, 6.593, 24.544], [1.003, 9.354, 22.773], [2.753, 3.78, 24.596], [6.582, 9.082, 17.487], [6.251, 1.339, 24.529], [0.944, 4.633, 18.981], [2.754, 10.469, 23.053], [0.996, 1.384, 22.574], [6.255, 10.47, 23.057], [4.499, 1.379, 22.573], [1.342, 10.498, 17.785], [9.755, 10.474, 23.06], [9.755, 9.037, 24.591], [6.293, 5.453, 20.991], [4.504, 9.352, 22.768], [8.004, 1.383, 22.577], [4.505, 7.886, 24.163], [1.041, 2.112, 17.341], [6.772, 9.063, 19.509], [1.001, 2.632, 24.164], [0.039, 5.056, 15.95], [6.248, 3.78, 24.586], [0.965, 10.105, 19.794], [8.117, 5.96, 20.398], [4.803, 5.505, 19.651], [8.006, 7.886, 24.164], [6.665, 0.049, 20.883], [6.252, 5.22, 23.062], [2.752, 5.221, 23.069], [0.622, 3.552, 20.601], [1.672, 3.806, 16.308], [1.004, 7.888, 24.168], [9.751, 1.341, 24.534], [2.345, 8.489, 15.288], [3.093, 7.947, 17.712], [4.642, 9.772, 16.002], [9.753, 5.223, 23.07], [8.007, 6.632, 22.581], [1.196, 8.614, 16.915], [8.158, 7.843, 19.92], [8.616, 5.514, 16.359], [8.004, 4.106, 22.776], [8.008, 9.355, 22.771], [3.109, 6.018, 20.4], [2.754, 6.593, 24.54], [9.733, 10.47, 20.839], [2.749, 1.338, 24.524], [1.003, 4.107, 22.781], [6.257, 6.59, 24.534], [1.967, 6.3, 18.779], [9.756, 3.241, 17.147], [4.499, 4.103, 22.771], [8.002, 2.634, 24.163], [9.751, 3.783, 24.596], [3.29, 1.862, 19.963], [2.562, 3.314, 20.997], [0.999, 6.634, 22.586], [7.25, 2.193, 14.297], [0.449, 2.28, 13.735], [8.922, 1.87, 13.688], [3.381, 10.309, 13.762], [6.593, 3.021, 12.588], [7.623, 8.897, 15.086], [4.916, 3.383, 19.744], [0.757, 1.417, 15.325], [7.338, 2.345, 18.975], [3.851, 7.772, 13.03], [8.256, 1.15, 20.379], [4.848, 8.148, 17.052], [2.929, 2.448, 18.028], [3.159, 4.695, 12.962], [7.521, 6.606, 14.667], [7.191, 3.8, 15.193], [10.188, 6.704, 14.58], [0.976, 8.196, 19.094], [10.359, 3.974, 14.213], [5.087, 0.783, 11.619], [4.996, 0.983, 18.977], [8.069, 9.92, 16.537], [3.822, 1.843, 15.545], [3.759, 4.627, 14.741], [9.289, 2.642, 20.615], [7.46, 5.111, 18.702]]}, "structure_after_r2SCAN": {"cell_angstrom": [10.5, 10.5, 30.0], "elements": "Si O O Si O O Si O O O O O O O O O O O Si Si O Si O O O O Si Si O O Si O O Si Si O Si O Si Si O O O O Si Si O O O O O O O Si Si O O O Si Si Si O O Si O O O Si O O O Si O O O O Hf O O O O Hf O O O O Hf O O O O O O Hf O Hf O O Hf O O O O Hf Hf Hf Hf Hf O Hf Hf Hf Hf O Hf Hf Hf O Hf O O O O Hf O Hf O O O O O O O O O O Hf O O Hf O Hf O O Ta Ta O O O O O O O O Ta Ta O Ta Pr O O O O Pr O Ta O O O O", "tags": "00100110100011011001000010011011101100100111100001101101110010010111010111121121111211222212122221221222112121112122112211122111221212221122211211111111111111111111111111", "positions_angstrom": [[9.808, 4.388, 6.2], [6.827, 3.411, 7.993], [7.848, 5.564, 12.069], [0.954, 9.727, 6.647], [6.502, 7.398, 5.651], [2.84, 8.363, 9.075], [2.993, 4.492, 9.373], [2.878, 5.903, 8.556], [8.443, 7.283, 10.017], [0.759, 0.532, 5.661], [5.803, 4.938, 6.203], [9.678, 7.114, 7.655], [4.692, 7.173, 10.285], [3.488, 9.46, 11.214], [9.866, 4.404, 7.814], [1.862, 5.965, 13.057], [0.434, 1.11, 12.144], [4.779, 7.23, 7.488], [6.358, 0.833, 6.635], [4.562, 0.515, 14.902], [8.28, 4.0, 5.805], [10.03, 7.358, 6.092], [0.396, 3.266, 5.707], [7.738, 0.859, 7.534], [6.351, 4.442, 10.277], [0.888, 8.255, 5.966], [6.811, 3.658, 6.397], [9.042, 6.17, 11.046], [1.45, 8.523, 12.893], [4.859, 0.7, 7.351], [10.485, 3.917, 9.258], [2.381, 3.075, 13.054], [5.923, 0.92, 13.995], [3.263, 0.778, 7.785], [5.818, 3.296, 9.25], [3.182, 4.652, 10.957], [3.914, 7.117, 8.831], [10.159, 9.804, 7.669], [2.872, 8.847, 13.67], [6.037, 6.415, 6.846], [4.265, 3.652, 8.812], [5.951, 3.256, 17.183], [5.898, 1.866, 9.919], [1.576, 3.848, 9.011], [4.64, 8.249, 11.528], [0.844, 1.93, 6.512], [7.196, 6.24, 8.005], [6.655, 10.052, 5.654], [10.175, 5.834, 5.525], [1.081, 10.299, 10.092], [9.845, 5.017, 10.28], [2.39, 1.992, 7.075], [10.056, 6.987, 11.981], [2.568, 9.728, 9.896], [7.415, 8.677, 6.048], [5.788, 6.907, 15.845], [10.345, 2.559, 10.151], [3.326, 0.616, 9.389], [9.21, 0.554, 8.181], [8.287, 7.394, 8.423], [10.522, 0.99, 10.594], [6.299, 2.237, 5.79], [8.869, 8.301, 5.404], [0.678, 7.094, 13.149], [10.222, 1.77, 7.712], [5.241, 5.203, 12.57], [5.968, 9.104, 11.661], [6.512, 4.532, 11.867], [7.6, 8.695, 7.691], [9.165, 0.433, 9.809], [2.43, 9.941, 7.315], [5.989, 2.466, 18.629], [3.957, 5.355, 17.836], [8.389, 10.537, 18.616], [5.6, 7.594, 18.863], [6.519, 9.152, 24.452], [3.947, 3.758, 16.457], [1.265, 1.837, 19.404], [3.021, 9.155, 24.454], [10.023, 9.358, 16.573], [10.107, 5.304, 20.828], [8.055, 3.937, 17.181], [2.939, 0.106, 20.624], [4.766, 6.75, 22.449], [7.894, 1.28, 15.924], [1.112, 6.638, 16.896], [4.764, 2.752, 24.026], [10.017, 6.713, 24.41], [1.267, 9.474, 22.64], [3.017, 3.9, 24.463], [6.817, 9.116, 17.381], [6.515, 1.459, 24.396], [1.23, 4.644, 18.848], [3.018, 10.589, 22.92], [1.26, 1.504, 22.441], [6.519, 10.59, 22.924], [4.763, 1.499, 22.44], [1.586, 10.574, 17.726], [10.019, 10.594, 22.926], [10.019, 9.157, 24.458], [6.57, 5.554, 20.865], [4.768, 9.472, 22.634], [8.268, 1.503, 22.444], [4.769, 8.006, 24.03], [1.277, 2.205, 17.312], [6.974, 9.178, 19.405], [1.265, 2.752, 24.03], [0.271, 5.117, 15.892], [6.512, 3.9, 24.453], [1.242, 10.182, 19.737], [8.384, 6.095, 20.293], [5.032, 5.582, 19.614], [8.27, 8.006, 24.031], [6.9, 0.162, 20.775], [6.516, 5.34, 22.929], [3.016, 5.341, 22.936], [0.893, 3.636, 20.522], [1.902, 3.872, 16.235], [1.268, 8.008, 24.035], [10.016, 1.461, 24.401], [2.465, 8.578, 15.18], [3.324, 7.954, 17.55], [4.843, 9.786, 15.912], [10.018, 5.343, 22.937], [8.271, 6.752, 22.448], [1.412, 8.698, 16.867], [8.373, 7.976, 19.805], [8.851, 5.594, 16.27], [8.268, 4.226, 22.643], [8.272, 9.475, 22.638], [3.313, 6.08, 20.324], [3.018, 6.713, 24.407], [9.976, 10.564, 20.704], [3.013, 1.458, 24.391], [1.267, 4.227, 22.648], [6.521, 6.71, 24.401], [2.204, 6.351, 18.681], [9.978, 3.323, 17.078], [4.763, 4.223, 22.638], [8.266, 2.754, 24.03], [10.015, 3.903, 24.463], [3.57, 1.936, 19.89], [2.843, 3.402, 20.888], [1.264, 6.754, 22.453], [7.434, 2.258, 14.253], [0.611, 2.339, 13.692], [9.092, 1.957, 13.597], [3.579, 10.373, 13.682], [6.713, 3.042, 12.53], [7.883, 8.959, 15.013], [5.188, 3.464, 19.648], [0.936, 1.494, 15.275], [7.599, 2.458, 18.886], [3.997, 7.812, 12.982], [8.505, 1.255, 20.282], [5.101, 8.152, 16.959], [3.179, 2.531, 17.946], [3.284, 4.747, 12.933], [7.808, 6.681, 14.574], [7.405, 3.891, 15.086], [10.361, 6.803, 14.506], [1.264, 8.271, 19.015], [10.551, 4.05, 14.135], [5.221, 0.75, 11.673], [5.262, 1.062, 18.853], [8.297, 9.994, 16.47], [4.05, 1.898, 15.48], [3.911, 4.713, 14.691], [9.575, 2.723, 20.511], [7.738, 5.22, 18.604]]}, "notes_on_the_results": {"known_limit": "Where our DFT code holds a lanthanide's 4f shell in the core, it uses pslibrary's PAW files with an added f projector. That projector was set by agreement with VASP, so a repeat in VASP isn't wholly independent. "}, "run_times": ["melt and quench of 2 cells with the learned potential PET-MAD, 64 runs (170 atoms): 3,091 to 5,997 s each on 4 vCPUs (AMD EPYC, Intel Xeon).", "r²SCAN relaxation in our DFT code, 128 runs (170 atoms): 136 to 836 s each on 16 vCPUs (AMD EPYC, Intel Xeon).", "HSE06 single point in our DFT code, 4 runs (170 atoms): 491 to 578 s each on 16 vCPUs (AMD EPYC)."]}